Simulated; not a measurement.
{"formula": "Rb3TlMn2Br9", "space_group": "P-3m1", "property": "orbital make-up of the electronic states", "method": {"name": "r²SCAN+U+rVV10 (U = 1.7 eV on Mn), with Löwdin's projections of the states", "program": "our DFT code", "known_error": "In our tests on eleven compounds of Cr to Ni, VASP's U, which acts on other orbitals than our DFT code's, gave the d states 1 to 9 points more of the valence edge, in one made the lowest empty state another band's, and moved the d states' centre up by up to 0.4 eV and the anion's p down by up to 0.6 in the five where those were compared, while another choice of orbitals often changes a share by 10 to 60% of itself."}, "notes": ["Our DFT code projects the states on free atoms' orbitals, made orthogonal by Löwdin's method, and our own script averages over energy, so counts and shares are approximate.", "A shell's centre is the mean energy of the middle 80% of its filled states, over all its element's atoms, and its marks are the means around their 10% and 90% points. Its count includes its share of the bonds, so a formally empty shell has one too.", "Energies are from the Fermi level, and states are counted down to −12 eV, or −17 for Rb 4p, Tl 6s, Tl 6p and Br 4p. A shell may have gaps between its marks, so its centre is a mean and needn't be a level. Weight in a distant band can pull a mark far out, and the centre too.", "The U lowers the filled states of the shell that it acts on and raises the empty ones, so these figures depend on its size.", "Densities of states are of both spins, and are converged to about 5%, except beside narrow peaks and in dips. Those at the Fermi level are averaged over about 0.1 eV, so beside a steep edge they take in its tail.", "The empty d shell of Rb isn't projected on, though those of Ca, Sr and Ba are. So the other atoms' figures take in part of that weight, and can read up to about a fifth higher than they would beside one of those three.", "The rest of the states lies in shells that aren't named, such as most elements' outer s, or in no orbital, as between the atoms. Most metals' empty p shells aren't projected on, so their neighbours' counts and shares take in part of that weight.", "These states are calculated without spin–orbit coupling, which would split Br 4p, Rb 4p and Tl 6p.", "The remaining notes are on the crystal's structure and ground state.", "r²SCAN+U+rVV10 can choose the wrong magnetic order, or give one to a crystal that really has none."], "caution": "The crystal's structure or ground state is in some doubt; see the notes after the results.", "values": {"filled_shells": {"Rb 4p": {"electrons_per_atom": 6.0, "centre_eV": -10.35, "lower_mark_eV": -10.4, "upper_mark_eV": -10.3}, "Tl 6s": {"electrons_per_atom": 1.6, "centre_eV": -4.49, "lower_mark_eV": -7.6, "upper_mark_eV": -0.1}, "Tl 6p": {"electrons_per_atom": 1.2, "centre_eV": null, "lower_mark_eV": null, "upper_mark_eV": -1.7}, "Mn 3d": {"electrons_per_atom": 5.2, "centre_eV": -3.72, "lower_mark_eV": -4.6, "upper_mark_eV": -1.6}, "Br 4p": {"electrons_per_atom": 5.6, "centre_eV": -2.19, "lower_mark_eV": -4.1, "upper_mark_eV": -1.1}}, "states_at_the_fermi_level_per_eV_per_atom": 0.15, "mean_states_per_eV_per_atom_in_ranges_from_the_fermi_level": {"−1.5 to 0 eV": 0.68, "−0.3 to 0 eV": 0.18, "0 to 0.3 eV": 0.046, "0 to 1.5 eV": 0.045}, "shares_at_the_fermi_level_percent": {"Br 4p": 49, "Tl 6s": 37, "Mn 3d": 8, "the rest": 5}, "states_at_the_fermi_level_per_eV_per_atom_of_its_element": {"Tl 6s": 0.82, "Tl 6p": 0.002, "Mn 3d": 0.094, "Br 4p": 0.12}}, "structure": {"cell": {"a": 7.7, "c": 9.504}, "sites": [["Rb", "1a", 0, 0, 0], ["Rb", "2d", "1/3", "2/3", 0.3297], ["Tl", "1b", 0, 0, 0.5], ["Mn", "2d", "1/3", "2/3", 0.8433], ["Br", "3e", 0.5, 0, 0], ["Br", "6i", 0.1745, 0.8255, 0.6808]], "relaxed_in": "r²SCAN+U+rVV10 (U = 1.7 eV on Mn)", "starting_structure": "a calculated one from the Alexandria database"}, "ground_state": {"method": "r²SCAN+U+rVV10", "program": "our DFT code", "energy_above_hull_meV_per_atom": 52, "magnetic_order": "antiferromagnetic"}, "notes_on_the_results": {"notes": ["Part of Tl 6p lies far down, among the s bands, which pull its lower mark down to −14.6 eV, and can pull its centre too, which comes out at −6.42 eV, so neither is given as a value.", "Within 1.5 eV of the Fermi level the density of states, per eV and atom and averaged over about 0.1 eV, is highest (2.01) at −1.45 eV. It stays above half of that from −2.73 to −1.18 eV, which reaches beyond those 1.5 eV. Within 1.5 eV of the Fermi level it is lowest (0.000) at the upper end of that range.", "The remaining notes are on the crystal's structure and ground state.", "The crystal's relaxation moved far from the starting structure.", "The electrons with a U may settle in several states, and this is the lowest that a search found in this cell.", "The ground state's Fermi level lies about 1.0 eV below a gap of about 2.4 eV, with 2 holes between them for every 30 atoms.", "The crystal comes out as a metal with its U, which suits insulators: a U favours moments, and an order of charges or orbitals that would open a gap can be missed."]}, "run_times": {"this_property": ["Our DFT code, r²SCAN+U+rVV10 single point with density of states (30 atoms, 108 k-points, 400-point k-mesh for the density of states, spin-polarised): 96 s on 16 vCPUs (AMD EPYC)."]}}